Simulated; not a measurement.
{"formula": "NiCoCr4S8", "space_group": "F-43m", "property": "surface energy and band edges", "of": {"face": "(3 1 0)", "termination": "half a plane of S, with Cr (out of NiCoCr2) at 0.11 Å, half a plane of S at 0.25 Å, half a plane of Cr2S4 at 0.89 Å, half a plane of S at 1.58 Å, NiCoCr (out of NiCoCr2) at 1.69 Å, half a plane of S at 1.83 Å and Cr2S4 at 2.48 Å beneath it as cut"}, "method": {"name": "r²SCAN on a slab, with HSE06 for the band edges that are marked so", "program": "dft", "known_error": "Magnets with a gap are untested, and on ten faces of other crystals ionisation energies were on average 0.8 eV too low in r²SCAN and 0.4 eV off in HSE06, and up to 1.7 and 1.1 too low."}, "notes": ["The slab was started in the crystal's magnetic order, and no other was tried at the face.", "The band edges given are the crystal's own.", "The surface stress is rough: in our test on one face of a metal, it went from 0.8 to 1.9 N/m with the mesh and the thickness.", "The moments are sizes, for each element's outermost atoms, however deep those lie. Each is within a sphere whose radius is about 0.4 of its atom's shortest bond, so a change in that bond at the face changes the value by that alone.", "The cut isn't flat, but goes round some atoms.", "The slab's atoms weren't shaken in DFT, so any distortion that orders the orbitals at the face may have been missed. In our tests with a U on six faces whose ions have a choice of orbitals, shaking lowered two surface energies, by 12 and 23%.", "The slab is bare and stoichiometric. A learned potential (PET-OMat) chose its cut and starting positions, from which r²SCAN relaxed it, with its middle held. A reconstruction may have been missed.", "The remaining notes are on the crystal's structure and ground state.", "r²SCAN's large moments can open a gap in a chalcogenide or pnictide of Fe, Co or Ni that is really a metal, as FeSe is, though a real gap may also be over twice as wide.", "r²SCAN can choose the wrong magnetic order, or give one to a crystal that really has none."], "caution": "Some of these results are doubtful; see the notes after them.", "values": {"surface_energy_J_per_m2": 0.98, "ionisation_energy_eV": 5.86, "electron_affinity_eV": 5.57, "ionisation_energy_hse06_eV": 6.55, "electron_affinity_hse06_eV": 5.14, "work_function_eV": 5.58, "gap_at_face_eV": 0.0, "tensile_surface_stress_averaged_over_directions_N_per_m": -0.2, "outer_atoms_move_out_from_slab_middle_A": {"S": -0.05}, "moment_within_spheres_of_topmost_atoms_μB": {"Cr": 2.31, "Ni": 0.91, "Co": 2.36}, "their_moment_within_spheres_in_the_crystal_μB": {"Cr": 2.67, "Ni": 1.33, "Co": 2.28}}, "structure": {"cell": {"a": 9.884}, "sites": [["Ni", "4a", 0, 0, 0], ["Co", "4c", 0.25, 0.25, 0.25], ["Cr", "16e", 0.6251, 0.6251, 0.6251], ["S", "16e", 0.3828, 0.3828, 0.3828], ["S", "16e", 0.8676, 0.8676, 0.8676]], "relaxed_in": "r²SCAN", "starting_structure": "a calculated one from the Materials Project", "slab": {"atoms": 168, "thickness_A": 19.0, "surface_cell": {"a": 9.76, "b": 15.63, "gamma": 90.0}}}, "ground_state": {"method": "r²SCAN", "program": "dft", "energy_above_hull_meV_per_atom": 2, "magnetic_order": "ferrimagnetic"}, "notes_on_the_results": {"notes": ["Relaxing forms new Ni–S bonds of 2.30 Å in place of severed ones.", "It moves Ni atoms by up to 2.1 Å, so the values are of a face that has rearranged, and may no longer end as it was cut.", "The slab has no gap. That may be because its faces have states of their own, but also because its d or f electrons have filled other orbitals than in the crystal, so all its values are doubtful.", "HSE06 was run on a mesh that is coarse for a slab with no gap, so its band edges are less sure.", "The cut breaks 10.5 Cr–S (2.40 Å) and 3.9 Ni–S (2.26 to 2.28 Å) bonds per nm², for the two new faces together.", "Another cut of this face gives 0.97 J/m².", "The remaining notes are on the crystal's structure and ground state.", "A distortion to a lower symmetry strains the crystal by up to 1.6% and shifts atoms by up to 0.08 Å, which is averaged out in the structure that is given."]}, "run_times": {"this_property": ["The learned potential PET-OMat, first guess at the structure, which DFT may not use (28 atoms): 11 s on 4 vCPUs (Intel Xeon).", "The learned potential PET-OMat, screening and relaxations of candidate slabs, 5 runs: from 8 s (at most 96 atoms) to 4.0 min (at most 96 atoms, 5 faces) on 16 vCPUs, summing to 13 min.", "r²SCAN single point, 28 runs (spin-polarised): from 48 s (28 atoms, 75 k-points) to 33 min (112 atoms, 24 k-points, cell with vacuum) on 16 vCPUs, summing to 3.8 h.", "r²SCAN single point, 2 runs (168 atoms, 24 k-points, spin-polarised, cell with vacuum): 24 to 25 min each on 32 vCPUs (Intel Xeon).", "r²SCAN relaxation in a fixed cell, 15 runs (spin-polarised, cell with vacuum): from 2.5 min (56 atoms, 16 k-points, 5 steps) to 23 min (112 atoms, 6 k-points, 15 steps) on 16 vCPUs (Intel Xeon), summing to 2.7 h.", "r²SCAN relaxation in a fixed cell, 3 runs (168 atoms, spin-polarised, cell with vacuum): from 11 min (6 k-points, 7 steps) to 27 min (12 k-points, 7 steps) on 32 vCPUs (Intel Xeon), summing to 59 min.", "HSE06 single point with band energies (14 atoms, 3×3×3 k-mesh, bands at 6 k-points, spin-polarised): 77 s on 16 vCPUs (Intel Xeon).", "r²SCAN single point with band energies, 2 runs (14 atoms, bands at 1 k-point, spin-polarised): 25 s (3×3×3 k-mesh) and 43 s (75 k-points) on 4 vCPUs (Intel Xeon).", "r²SCAN single point with band energies (84 atoms, 48 k-points, bands at 14 k-points, spin-polarised, cell with vacuum): 21 min on 16 vCPUs (Intel Xeon).", "r²SCAN single point with band energies (168 atoms, 24 k-points, bands at 12 k-points, spin-polarised, cell with vacuum): 32 min on 32 vCPUs (Intel Xeon).", "HSE06 single point, 4 runs (56 atoms, 9 k-points, spin-polarised, cell with vacuum): 11 to 30 min each on 16 vCPUs, summing to 74 min.", "HSE06 single point, 2 runs (112 atoms, 6 k-points, spin-polarised, cell with vacuum): 38 to 78 min each on 32 vCPUs (Intel Xeon).", "Together these used 270 vCPU-hours.", "These runs were for 6 cuts of its faces together."]}}